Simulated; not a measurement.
{"material": "amorphous Nb₃₅Ti₃₅Ta₃₀ oxide", "nominal_atomic_percent": {"Nb": 10.53, "O": 69.92, "Ta": 9.02, "Ti": 10.53}, "how_its_cells_were_made": "The learned potential PET-MAD-S 1.6 cooled 6 melts of about 102 atoms (starting temperature 4100 to 4500 K) at 90 to 99 K/ps, with its pressure corrected to DFT's, to 45% of their starting temperature, and then to 300 K in a few ps. VASP, in r²SCAN+rVV10 without spin, then relaxed each glass's atoms and volume at 0 K. Springs kept the hot anions from pairing. So fast a quench leaves more disorder than a real glass has, and the composition may really crystallise or unmix.", "cell": "Number 6 of 6. One cell's values scatter about the glass's.", "atoms_in_the_cell": {"Nb": 11, "O": 70, "Ta": 9, "Ti": 10}, "structure": {"method": "A learned potential's quench, last relaxed in r²SCAN+rVV10 by our DFT code.", "cubic_cell_side_angstrom": 10.995, "positions_angstrom": {"Nb": [[10.14, 4.31, 0.51], [0.08, 7.38, 0.66], [0.58, 10.42, 4.21], [8.1, 1.68, 1.75], [9.67, 10.25, 0.12], [8.29, 3.08, 5.25], [4.31, 6.95, 3.1], [2.18, 10.96, 10.35], [6.23, 10.37, 0.56], [3.5, 0.97, 2.6], [4.44, 4.26, 1.14]], "O": [[5.7, 8.64, 0.44], [3.14, 10.08, 6.64], [1.51, 8.77, 5.09], [9.66, 1.01, 0.77], [4.81, 10.89, 1.74], [1.19, 3.49, 5.86], [9.02, 4.69, 9.57], [0.33, 3.1, 10.41], [10.2, 8.27, 10.13], [0.62, 0.47, 5.75], [6.07, 4.43, 0.3], [9.31, 9.83, 7.06], [10.41, 8.78, 4.13], [10.11, 10.67, 9.19], [3.85, 8.48, 2.09], [6.56, 8.21, 7.98], [3.86, 6.18, 1.28], [9.98, 6.29, 4.51], [1.84, 0.68, 8.62], [8.05, 1.94, 9.09], [7.29, 10.84, 7.91], [0.74, 10.21, 0.14], [8.93, 4.38, 6.61], [3.78, 4.46, 5.58], [3.08, 4.05, 10.87], [5.68, 9.96, 5.97], [4.37, 2.62, 1.99], [9.91, 8.94, 1.48], [5.81, 2.97, 9.11], [1.87, 7.64, 0.05], [7.91, 10.06, 10.51], [8.05, 7.86, 2.99], [1.05, 8.73, 7.99], [9.73, 6.05, 1.18], [3.87, 4.97, 8.06], [7.73, 10.67, 2.03], [4.59, 6.91, 9.84], [5.37, 0.1, 9.99], [5.16, 1.34, 7.33], [10.09, 0.13, 3.33], [8.42, 3.42, 0.64], [7.86, 7.6, 5.9], [2.16, 3.25, 8.16], [7.97, 9.98, 4.76], [7.47, 4.82, 4.26], [5.87, 6.81, 4.21], [1.28, 5.21, 3.76], [6.54, 5.16, 8.69], [10.78, 3.59, 2.09], [2.03, 2.32, 3.32], [10.53, 2.0, 7.68], [0.64, 5.08, 8.17], [2.99, 1.65, 6.12], [10.01, 2.96, 4.54], [2.02, 10.7, 3.06], [3.36, 9.53, 10.22], [7.69, 2.33, 3.46], [6.68, 1.57, 0.68], [0.85, 7.4, 2.43], [9.69, 7.06, 7.79], [6.23, 3.38, 5.91], [1.53, 6.44, 6.16], [0.59, 5.56, 10.73], [5.78, 5.72, 6.52], [4.73, 4.91, 3.1], [3.86, 7.53, 7.22], [2.7, 1.11, 0.64], [8.36, 1.53, 6.23], [4.41, 0.75, 4.19], [2.94, 6.99, 4.19]], "Ta": [[7.34, 9.4, 6.51], [3.76, 7.93, 0.22], [1.44, 1.73, 7.09], [9.13, 0.82, 7.96], [8.11, 6.65, 4.36], [0.75, 7.09, 4.27], [0.72, 3.47, 3.82], [2.32, 4.8, 6.74], [5.35, 6.84, 8.11]], "Ti": [[8.84, 9.6, 3.27], [7.27, 3.86, 9.97], [5.55, 4.86, 4.84], [9.81, 5.26, 7.96], [1.55, 4.18, 9.77], [5.4, 4.01, 7.56], [10.29, 8.72, 8.3], [2.37, 8.49, 6.74], [6.19, 1.09, 8.77], [4.34, 0.33, 6.0]]}}, "density": {"method": "The volume that VASP's r²SCAN+rVV10 gave after the learned potential's quench.", "known_error": "It was 4% from the measured density (root mean square) in 45 oxide glasses and dense films.", "g_per_cm3": 5.31}, "thermal_conductivity": {"method": "Calculated by the harmonic theory of Allen and Feldman, in r²SCAN+rVV10 without spin, by our plane-wave PAW DFT code. That relaxed the cell's atoms again at its volume, to 0.003 eV/Å, and found its force constants by perturbation theory, at 500 eV and Γ. They were interpolated to 4×4×4 wavevectors, with the long-ranged forces of the Born charges. A mode's diffusivity sums its couplings to the others by the heat flux, and we gave that sum's delta function a Gaussian's standard deviation of 1.1 meV, which is four spacings of the lower half of the modes. The modes have Bose–Einstein statistics, and the structure is frozen at every temperature. Anharmonicity, the long free paths of sound waves, any electrons' heat and a film's interfaces are left out.", "known_error": "It usually reads low, and it failed its check on films. For about 55 bulk oxide glasses at room temperature, it gave a median 0.8 of the measured value, and 0.65 to 1.1 for eight in ten. About a quarter of those were measured as diffusivities, which we multiplied by our own heat capacities. For 19 oxide and nitride films the median was 0.8 too, but that range was 0.5 to 1.6, and it predicted the changes between one laboratory's films no better than assuming none. In–Zn and In–Ga–Zn oxides read 0.45 to 0.75, and no oxide of Hf or Zr could be checked. Other temperatures are nearly unchecked, and the cold values can be much lower still, as Si₃N₄'s was at 100 K.", "cautions": ["Some of these results are doubtful; see the notes after them."], "at_300_k_w_per_m_k": 0.843, "along_x_y_and_z_at_300_k_w_per_m_k": [0.891, 0.76, 0.88], "by_temperature_w_per_m_k": {"100 K": 0.423, "150 K": 0.588, "200 K": 0.703, "250 K": 0.784, "300 K": 0.843, "400 K": 0.92, "500 K": 0.964, "600 K": 0.991}, "notes_on_the_results": {"cautions": ["In this cell, some interpolated modes away from Γ are imaginary, and are left out."]}}, "dielectric_response": {"method": "Perturbation theory in r²SCAN+rVV10 by our DFT code, on a shifted 2×2×2 mesh, with the ions' part from the harmonic modes at Γ. One soft mode can dominate that part in a cell.", "known_error": "These weren't themselves checked against measurements. In 356 oxide cells both constants were a median 2% above those of a method in VASP, whose static constant erred by about 25% against measured oxides. That one was 1.6 to 1.8 times too high for five of nine films with much La or Zr, and only 0.4 to 0.6 of the four highest measured constants, those of Nb₂O₅, SrTa₂O₆, LaLuO₃ and a bismuth borate.", "electronic_dielectric_constant": 4.83, "static_dielectric_constant": 26.3, "mean_born_charges_e": {"Nb": 6.33, "O": -2.6, "Ta": 6.61, "Ti": 5.29}}, "run_times": ["r²SCAN+rVV10 relaxation, perturbation theory with a field and Allen–Feldman sums in our DFT code (100 atoms): 721 s on 16 vCPUs (AMD EPYC)."]}